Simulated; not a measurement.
{"formula": "Mn2FeO4", "space_group": "C2/c", "property": "magnetic ground state among collinear orders", "method": {"name": "r²SCAN+U (U = 1.7 eV on Mn and 2.5 eV on Fe)", "program": "dft", "known_error": "On oxides and halides with a U in our tests, it told rightly whether a magnet has a net moment or is an antiferromagnet in 158 of 184, missed measured ordered moments by 0.3 μB on average, and gave an order to 10 of 11 that really have none. Its competing phases and elements may have used any of our builds. Put on one zero, their energies agreed within 0.13 meV per atom in nine of ten, but about one magnetic run in fifty ended in another state."}, "notes": ["The moments are spins alone, and a site's is that within a sphere whose radius is about 0.4 of its atom's shortest bond.", "A label such as Mn1 counts that element's sites, in the structure's order.", "In our tests on oxides, the gap in r²SCAN with a U missed measured ones by 0.5 eV on average, and was about as often too wide as too narrow.", "With a U, an order of the d orbitals can distort a crystal far more than it really does."], "caution": "Some of these results are doubtful; see the notes after them.", "values": {"magnetic_order": "ferrimagnetic", "kind_of_order_is_decided_in_this_method": false, "net_moment_μB_per_formula_unit": 4.0, "magnetisation_T": 0.6, "site_moments_μB": {"Mn1": 3.44, "Mn2": 3.99, "Fe": -3.94, "O2": -0.17, "O1": -0.04}, "list_of_orders_from_another_structure_or_filling": [{"order": "the ground state's order (spins opposed in all of the Fe–Mn1 pairs at 3.01 Å, none of the Fe–Fe pairs at 3.07 Å and none of the Mn1–Mn2 pairs at 3.45 Å)", "energy_meV_per_magnetic_atom": -119}, {"order": "spins opposed in half of the Fe–Mn1 pairs at 3.01 Å, none of the Fe–Fe pairs at 3.07 Å and half of the Mn1–Mn2 pairs at 3.45 Å", "energy_meV_per_magnetic_atom": -96}, {"order": "spins opposed in none of the Fe–Mn1 pairs at 3.01 Å, none of the Fe–Fe pairs at 3.07 Å and all of the Mn1–Mn2 pairs at 3.45 Å", "energy_meV_per_magnetic_atom": -89}, {"order": "parallel spins", "energy_meV_per_magnetic_atom": 0}]}, "measured": ["Measured on FeMn2O4 (spinel): saturation moment per atom 0.221 μB."], "structure": {"cell": {"a": 8.391, "b": 8.356, "c": 6.07, "beta": 132.62}, "sites": [["Mn", "4c", 0.25, 0.25, 0], ["Mn", "4e", 0, 0.3821, 0.25], ["Fe", "4a", 0, 0, 0], ["O", "8f", 0.0192, 0.2384, 0.0004], ["O", "8f", 0.2251, 0.0161, 0.9638]], "relaxed_in": "r²SCAN+U (U = 1.7 eV on Mn and 2.5 eV on Fe)", "starting_structure": "a calculated one from the Materials Project"}, "ground_state": {"method": "r²SCAN+U", "program": "dft", "energy_above_hull_meV_per_atom": 8}, "notes_on_the_results": {"notes": ["Another order lies too close to the ground state for the kind of order to be decided.", "By their coarse meshes of k-points, the list's energies can be several meV off.", "The runs in the list of orders had another structure, spin state or filling of the orbitals than the ground state, so their energies don't measure the coupling of its spins.", "Spins are opposed in all of the Fe–Mn1 pairs at 2.96 Å and in none of the Fe–Fe pairs at 3.03 Å.", "This is the lowest state found from 18 collinear starts. The list's distances and energies, per Mn or Fe atom, are from rougher runs with fewer k-points, on the structure to which parallel spins first relaxed. With the two compared states relaxed and with the full k-points, this state lies 107 meV per Mn or Fe atom below parallel spins. The list leaves out further states. In the list, the states at −119, −96 and 0 are metals.", "Parallel spins end 46 meV per Mn or Fe atom lower from a later start than from their first one, which may come from another structure, other moments or another filling of the orbitals.", "The electrons with a U may settle in several states, and this is the lowest that a search found in this cell. The orbitals with a U have less symmetry than the starting structure, and the atoms were free to follow.", "The search for its ground state included starts in which octahedra of Mn had been given a Jahn–Teller distortion, and the lowest state came from those. Other distortions weren't searched for, so the crystal may be unstable against one.", "Only some of the orders were run again on the ground state's own structure, so another may lie closer.", "Its competing phases had fewer starts in their searches, so one with Mn may have a lower state too, which would raise the energy above the hull."]}}